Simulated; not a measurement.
{"material": "amorphous Hf₂Y₂O₇ on Si", "family": "amorphous insulators on silicon, germanium and other cubic channels", "design": {"channel": "Si", "host": "Y", "guest": "Hf", "share": 0.5, "nitrogen": 0}, "what": "one periodic stack of amorphous Hf₂Y₂O₇ and Si(001), with two interfaces", "formula": "Hf20Y20O86Si88", "method": "A stack is periodic, with two abrupt interfaces on Si(001), and has no native oxide, interlayer, hydrogen or fixed charge. The insulator has just enough extra anions to take the electrons of the faces' cut bonds. The insulator was melted and quenched between the faces by the learned potential PET-MAD, with every mass set to 25 u, under restraints that keep the channel whole, its back bonds free of anions, the anions apart and the film unpolarised. Then r²SCAN relaxed it for up to about eight steps at one k-point, with the channel's inner planes held, and lined up the two sides by the potentials at their atoms. The insulator's edges are medians over 6 cells of the glass alone, which PET-MAD quenched and r²SCAN relaxed. They are from PBE0 with 1/ε∞ of exact exchange, in one snapshot of PET-MAD's zero-point and 300 K vibrations. The channel's edges are HSE06's at r²SCAN's lattice, with the valence edge raised as spin–orbit coupling raises r²SCAN's. The code is our DFT code, but for the channel's lattice and spin–orbit shift and the glass's ε∞, which are VASP's.", "check_against_measurements": {"summary": "This method failed its check, against internal photoemission from one group on 12 channels and photoemission from seven groups on silicon. Between channels, a change in the insulator's conduction edge over the channel's valence edge was 0.68 eV off (root mean square), where 0.5 was allowed and predicting no change gives 0.70. A change of insulator was 0.69 eV off for electrons, against 0.64, and 0.87 for holes, against 0.92. Without silica, both were about twice as far off as predicting no change. Against internal photoemission, the conduction edges of insulators other than silica lay 0.5 eV too low on silicon, on average, and 0.5 eV too high on germanium. Barriers for holes were 0.7 eV too high on average, and Al₂O₃'s and HfO₂'s on silicon 0.9 to 2.3 eV too high. Nine of the alloy channels weren't compared, SiGe among them. The channel's gap, which the barrier for electrons subtracts, is unchecked, as are the density, the permittivity and the bonds.", "properties": {}}, "caveats": ["The potential feels no long-range field, and it sets where the ions near the interface end up, and so the interface's dipole. Melting eight pairs again in r²SCAN moved their mean barriers by up to 0.7 eV, and the standard errors leave that out.", "A stack has a gap if r²SCAN gives it over 0.3 eV at its one k-point. The others are averaged in, and the mean is unsound if they are the majority.", "By our own rule, a cell is partly crystallised if its cations' strongest Bragg peak is over half a perfect crystal's. Glassy ones have 0.15 to 0.4 of it, and some lie between.", "The hybrid's gaps of these glasses can miss those of real films by about 2 eV either way. Silica's is 9.9 eV against a measured 8.9 (Afanas'ev and Stesmans, 2000)."], "against_photoemission": "This very pair wasn't compared. In the check's Al₂Hf₂O₇ on Si, the insulator's conduction edge over the channel's valence edge is 0.76 eV below one group's measured value, and the barrier for holes is 1.77 eV above one group's measured value. In the check's HfO₂ on Si, the insulator's conduction edge over the channel's valence edge is 0.65 eV below the median of 3 series of measurements (whose values span 0.1 eV), and the barrier for holes is 1.12 eV above the median of 6 series of measurements (whose values span 0.6 eV). In the check's Hf₀.₇Si₀.₃O₂ on Si, the insulator's conduction edge over the channel's valence edge is 0.37 eV below the median of 2 series of measurements (whose values span 0.5 eV), and the barrier for holes is 1.20 eV above the median of 2 series of measurements (whose values span 0.6 eV). In the check's Hf₀.₉Si₀.₁O₂ on Si, the insulator's conduction edge over the channel's valence edge is 0.25 eV below one group's measured value, and the barrier for holes is 0.63 eV above one group's measured value. In the check's Y₂O₃ on Si, the insulator's conduction edge over the channel's valence edge is 0.13 eV below the median of 2 series of measurements (whose values span 0.4 eV), and the barrier for holes is 0.14 eV below the median of 2 series of measurements (whose values span 0.8 eV). This design may miss by another amount.", "this_stack": {"electron_barrier_ev": 1.852, "hole_barrier_ev": 3.215, "r2scan_gap_at_one_k_point_ev": 1.299}, "mean_of_all_stacks": {"electron_barrier_ev": 1.878, "hole_barrier_ev": 3.19, "percent_with_a_gap": 100.0}, "partly_crystallised": false, "strongest_bragg_peak_of_the_cations": 0.267, "mean_atom_of_the_channel_faces": {"bonds_to_insulator_anions": 2.0, "bonds_to_insulator_cations": 0.0, "bonds_along_the_face": 0.0, "share_with_under_four_bonds": 0.0}, "largest_force_left_ev_angstrom": 0.106, "quench_ps": 14.1, "structure_from_learned_potential": {"lattice_angstrom": [[10.88, 0.0, 0.0], [0.0, 10.88, 0.0], [0.0, 0.0, 30.317]], "sites_fractional": [["Si", 0.9887, 0.9707, 0.4483], ["Si", 0.2669, 0.2896, 0.4551], ["Si", 0.0143, 0.5377, 0.4515], ["Si", 0.2461, 0.7246, 0.4498], ["Si", 0.5243, 0.0221, 0.453], ["Si", 0.7333, 0.2292, 0.4491], ["Si", 0.4956, 0.48, 0.4453], ["Si", 0.769, 0.775, 0.4429], ["Si", 0.1205, 0.3828, 0.4079], ["Si", 0.3716, 0.1304, 0.4111], ["Si", 0.1361, 0.8705, 0.4052], ["Si", 0.3808, 0.6206, 0.4024], ["Si", 0.6289, 0.3656, 0.4016], ["Si", 0.8783, 0.1198, 0.4064], ["Si", 0.6232, 0.8851, 0.4031], ["Si", 0.8755, 0.6284, 0.4016], ["Si", 0.0008, 0.2507, 0.3616], ["Si", 0.2536, 0.0042, 0.3617], ["Si", 0.005, 0.7527, 0.3585], ["Si", 0.2483, 0.4989, 0.3591], ["Si", 0.4948, 0.2461, 0.3596], ["Si", 0.753, 0.0036, 0.3584], ["Si", 0.5017, 0.752, 0.3592], ["Si", 0.7502, 0.4987, 0.3588], ["Si", 0.125, 0.125, 0.314], ["Si", 0.375, 0.375, 0.314], ["Si", 0.125, 0.625, 0.314], ["Si", 0.375, 0.875, 0.314], ["Si", 0.625, 0.125, 0.314], ["Si", 0.875, 0.375, 0.314], ["Si", 0.625, 0.625, 0.314], ["Si", 0.875, 0.875, 0.314], ["Si", 0.0, 0.0, 0.2691], ["Si", 0.25, 0.25, 0.2691], ["Si", 0.0, 0.5, 0.2691], ["Si", 0.25, 0.75, 0.2691], ["Si", 0.5, 0.0, 0.2691], ["Si", 0.75, 0.25, 0.2691], ["Si", 0.5, 0.5, 0.2691], ["Si", 0.75, 0.75, 0.2691], ["Si", 0.125, 0.375, 0.2243], ["Si", 0.375, 0.125, 0.2243], ["Si", 0.125, 0.875, 0.2243], ["Si", 0.375, 0.625, 0.2243], ["Si", 0.625, 0.375, 0.2243], ["Si", 0.875, 0.125, 0.2243], ["Si", 0.625, 0.875, 0.2243], ["Si", 0.875, 0.625, 0.2243], ["Si", 0.0, 0.25, 0.1794], ["Si", 0.25, 0.0, 0.1794], ["Si", 0.0, 0.75, 0.1794], ["Si", 0.25, 0.5, 0.1794], ["Si", 0.5, 0.25, 0.1794], ["Si", 0.75, 0.0, 0.1794], ["Si", 0.5, 0.75, 0.1794], ["Si", 0.75, 0.5, 0.1794], ["Si", 0.125, 0.125, 0.1346], ["Si", 0.375, 0.375, 0.1346], ["Si", 0.125, 0.625, 0.1346], ["Si", 0.375, 0.875, 0.1346], ["Si", 0.625, 0.125, 0.1346], ["Si", 0.875, 0.375, 0.1346], ["Si", 0.625, 0.625, 0.1346], ["Si", 0.875, 0.875, 0.1346], ["Si", 0.0009, 0.0038, 0.089], ["Si", 0.2473, 0.2475, 0.0883], ["Si", 0.0011, 0.499, 0.0873], ["Si", 0.2552, 0.7453, 0.0874], ["Si", 0.4998, 0.0005, 0.0884], ["Si", 0.7547, 0.2436, 0.0897], ["Si", 0.4994, 0.5041, 0.0878], ["Si", 0.7495, 0.7459, 0.0878], ["Si", 0.1246, 0.3698, 0.0411], ["Si", 0.3697, 0.1207, 0.0422], ["Si", 0.1266, 0.8763, 0.0461], ["Si", 0.3782, 0.6245, 0.0366], ["Si", 0.626, 0.3678, 0.048], ["Si", 0.8808, 0.1264, 0.0407], ["Si", 0.6272, 0.8767, 0.0433], ["Si", 0.8727, 0.6193, 0.0405], ["Si", 0.9835, 0.267, 0.9908], ["Si", 0.2607, 0.9772, 0.9963], ["Si", 0.9868, 0.7719, 0.0017], ["Si", 0.2671, 0.4707, 0.9942], ["Si", 0.481, 0.2685, 0.0028], ["Si", 0.7746, 0.9793, 0.9985], ["Si", 0.4885, 0.7796, 0.993], ["Si", 0.763, 0.4628, 0.9992], ["O", 0.3308, 0.6903, 0.891], ["O", 0.9521, 0.5214, 0.5007], ["O", 0.7457, 0.2738, 0.7632], ["O", 0.7175, 0.0418, 0.8431], ["Y", 0.8957, 0.2071, 0.6241], ["Hf", 0.2396, 0.4782, 0.7694], ["O", 0.198, 0.472, 0.8374], ["O", 0.9275, 0.912, 0.8864], ["Y", 0.2317, 0.6953, 0.565], ["O", 0.7472, 0.344, 0.8935], ["O", 0.2152, 0.2874, 0.5053], ["Y", 0.1879, 0.4599, 0.6472], ["O", 0.7688, 0.6963, 0.6657], ["Y", 0.1015, 0.3921, 0.8976], ["O", 0.4348, 0.6101, 0.5653], ["O", 0.999, 0.7297, 0.8321], ["Y", 0.7088, 0.4328, 0.5367], ["Hf", 0.2167, 0.155, 0.6269], ["Hf", 0.8208, 0.5225, 0.6356], ["Y", 0.6888, 0.1114, 0.7057], ["O", 0.3168, 0.859, 0.6004], ["O", 0.8223, 0.7551, 0.7536], ["O", 0.9746, 0.3295, 0.8337], ["O", 0.2231, 0.9998, 0.9442], ["O", 0.5898, 0.6213, 0.7336], ["O", 0.2111, 0.1952, 0.8528], ["O", 0.1052, 0.2986, 0.6113], ["O", 0.0368, 0.2266, 0.9414], ["Y", 0.4717, 0.5894, 0.6374], ["Hf", 0.8996, 0.3301, 0.7301], ["O", 0.3841, 0.412, 0.6221], ["O", 0.8634, 0.4045, 0.5832], ["O", 0.2606, 0.0243, 0.6785], ["O", 0.8812, 0.874, 0.988], ["O", 0.2134, 0.062, 0.5668], ["O", 0.3209, 0.7455, 0.4961], ["O", 0.0835, 0.838, 0.6724], ["Hf", 0.5713, 0.9607, 0.8105], ["O", 0.2698, 0.8082, 0.7332], ["O", 0.9115, 0.1344, 0.7046], ["O", 0.0445, 0.0157, 0.494], ["O", 0.3286, 0.5338, 0.7149], ["O", 0.7905, 0.7102, 0.9113], ["O", 0.3843, 0.376, 0.9861], ["Hf", 0.2718, 0.8232, 0.6643], ["O", 0.5424, 0.2242, 0.9567], ["Y", 0.7883, 0.2222, 0.8384], ["Hf", 0.7304, 0.8249, 0.6144], ["Hf", 0.415, 0.694, 0.7415], ["O", 0.7049, 0.9738, 0.7576], ["O", 0.44, 0.1071, 0.7853], ["O", 0.5563, 0.3289, 0.562], ["O", 0.6298, 0.1261, 0.4648], ["O", 0.2486, 0.2682, 0.6813], ["Y", 0.3733, 0.4177, 0.547], ["O", 0.9782, 0.0899, 0.8236], ["O", 0.0566, 0.7363, 0.9557], ["O", 0.0694, 0.3649, 0.7551], ["Y", 0.9006, 0.7277, 0.532], ["Y", 0.4158, 0.9967, 0.5674], ["O", 0.8875, 0.8587, 0.4624], ["O", 0.8493, 0.499, 0.7455], ["O", 0.774, 0.6437, 0.5806], ["O", 0.5157, 0.8402, 0.7618], ["Hf", 0.3931, 0.2569, 0.8273], ["O", 0.073, 0.807, 0.5496], ["O", 0.2556, 0.6506, 0.6373], ["Hf", 0.3461, 0.8633, 0.9061], ["Y", 0.0414, 0.3523, 0.5434], ["Hf", 0.5638, 0.3402, 0.9074], ["Y", 0.0817, 0.0443, 0.8918], ["O", 0.6801, 0.4934, 0.9558], ["O", 0.555, 0.5306, 0.4916], ["O", 0.5025, 0.202, 0.695], ["O", 0.996, 0.5603, 0.6554], ["O", 0.049, 0.0608, 0.6337], ["O", 0.8576, 0.3605, 0.6695], ["O", 0.5794, 0.844, 0.5784], ["Y", 0.6519, 0.4706, 0.7739], ["O", 0.6935, 0.1814, 0.6349], ["O", 0.4834, 0.9519, 0.4982], ["O", 0.4526, 0.7585, 0.6774], ["O", 0.3635, 0.8689, 0.9814], ["O", 0.0202, 0.8887, 0.7547], ["O", 0.3851, 0.3869, 0.4648], ["Hf", 0.9665, 0.7354, 0.8987], ["O", 0.9555, 0.1634, 0.5576], ["O", 0.4421, 0.4324, 0.8014], ["O", 0.7201, 0.0193, 0.952], ["O", 0.7628, 0.5231, 0.8272], ["Hf", 0.6745, 0.7986, 0.7231], ["O", 0.56, 0.5227, 0.881], ["Y", 0.9611, 0.5317, 0.8101], ["O", 0.6948, 0.9237, 0.6703], ["Hf", 0.5398, 0.2849, 0.6289], ["O", 0.1284, 0.6341, 0.4621], ["O", 0.2008, 0.4887, 0.9471], ["O", 0.7187, 0.7258, 0.4906], ["Hf", 0.0399, 0.9991, 0.5603], ["O", 0.4056, 0.1587, 0.6082], ["O", 0.5673, 0.2454, 0.8501], ["Hf", 0.3816, 0.5414, 0.8589], ["Y", 0.5261, 0.7349, 0.5182], ["O", 0.2814, 0.2876, 0.7724], ["O", 0.7839, 0.3094, 0.4896], ["O", 0.1017, 0.6104, 0.7605], ["Hf", 0.7529, 0.5346, 0.8931], ["O", 0.8777, 0.3736, 0.982], ["O", 0.478, 0.9387, 0.8705], ["O", 0.33, 0.6435, 0.7996], ["O", 0.1573, 0.0991, 0.7506], ["Hf", 0.3359, 0.1583, 0.7248], ["Y", 0.9746, 0.697, 0.7105], ["Hf", 0.0998, 0.2151, 0.801], ["O", 0.3809, 0.3636, 0.8851], ["Hf", 0.0594, 0.0059, 0.7049], ["O", 0.6334, 0.4594, 0.638], ["Y", 0.168, 0.7944, 0.7976], ["Y", 0.6797, 0.8837, 0.9023], ["O", 0.8617, 0.8949, 0.5775], ["Y", 0.8616, 0.9018, 0.8083], ["O", 0.678, 0.8202, 0.832], ["O", 0.1864, 0.4953, 0.5646], ["O", 0.9518, 0.5383, 0.8888], ["O", 0.2058, 0.9006, 0.8626], ["O", 0.5329, 0.7823, 0.9418]]}, "structure_after_r2scan": {"lattice_angstrom": [[10.88, 0.0, 0.0], [0.0, 10.88, 0.0], [0.0, 0.0, 30.317]], "sites_fractional": [["Si", 0.9856, 0.9696, 0.4489], ["Si", 0.2643, 0.2904, 0.4556], ["Si", 0.0125, 0.5397, 0.4524], ["Si", 0.2434, 0.7249, 0.4507], ["Si", 0.5234, 0.0234, 0.453], ["Si", 0.7311, 0.2284, 0.4492], ["Si", 0.4923, 0.4805, 0.4459], ["Si", 0.7661, 0.7747, 0.4435], ["Si", 0.1182, 0.3835, 0.4088], ["Si", 0.3698, 0.1313, 0.4118], ["Si", 0.1344, 0.8711, 0.4061], ["Si", 0.3791, 0.622, 0.4032], ["Si", 0.6277, 0.367, 0.4024], ["Si", 0.8769, 0.1193, 0.4069], ["Si", 0.6216, 0.8856, 0.4034], ["Si", 0.874, 0.6294, 0.4022], ["Si", 1.0, 0.2503, 0.3617], ["Si", 0.253, 0.0038, 0.3617], ["Si", 0.0048, 0.7527, 0.3587], ["Si", 0.2474, 0.4989, 0.3595], ["Si", 0.4943, 0.2465, 0.3599], ["Si", 0.7525, 0.0033, 0.3583], ["Si", 0.5012, 0.7519, 0.3592], ["Si", 0.7498, 0.4986, 0.359], ["Si", 0.125, 0.125, 0.314], ["Si", 0.375, 0.375, 0.314], ["Si", 0.125, 0.625, 0.314], ["Si", 0.375, 0.875, 0.314], ["Si", 0.625, 0.125, 0.314], ["Si", 0.875, 0.375, 0.314], ["Si", 0.625, 0.625, 0.314], ["Si", 0.875, 0.875, 0.314], ["Si", 0.0, 0.0, 0.2691], ["Si", 0.25, 0.25, 0.2691], ["Si", 0.0, 0.5, 0.2691], ["Si", 0.25, 0.75, 0.2691], ["Si", 0.5, 0.0, 0.2691], ["Si", 0.75, 0.25, 0.2691], ["Si", 0.5, 0.5, 0.2691], ["Si", 0.75, 0.75, 0.2691], ["Si", 0.125, 0.375, 0.2243], ["Si", 0.375, 0.125, 0.2243], ["Si", 0.125, 0.875, 0.2243], ["Si", 0.375, 0.625, 0.2243], ["Si", 0.625, 0.375, 0.2243], ["Si", 0.875, 0.125, 0.2243], ["Si", 0.625, 0.875, 0.2243], ["Si", 0.875, 0.625, 0.2243], ["Si", 0.0, 0.25, 0.1794], ["Si", 0.25, 0.0, 0.1794], ["Si", 0.0, 0.75, 0.1794], ["Si", 0.25, 0.5, 0.1794], ["Si", 0.5, 0.25, 0.1794], ["Si", 0.75, 0.0, 0.1794], ["Si", 0.5, 0.75, 0.1794], ["Si", 0.75, 0.5, 0.1794], ["Si", 0.125, 0.125, 0.1346], ["Si", 0.375, 0.375, 0.1346], ["Si", 0.125, 0.625, 0.1346], ["Si", 0.375, 0.875, 0.1346], ["Si", 0.625, 0.125, 0.1346], ["Si", 0.875, 0.375, 0.1346], ["Si", 0.625, 0.625, 0.1346], ["Si", 0.875, 0.875, 0.1346], ["Si", 1.0, 0.0041, 0.0896], ["Si", 0.2471, 0.2479, 0.0888], ["Si", 0.0012, 0.4989, 0.088], ["Si", 0.2549, 0.7462, 0.0878], ["Si", 0.4991, 0.0007, 0.0888], ["Si", 0.7541, 0.2445, 0.0901], ["Si", 0.4986, 0.5045, 0.0882], ["Si", 0.7488, 0.7468, 0.0885], ["Si", 0.1246, 0.3706, 0.042], ["Si", 0.3688, 0.1212, 0.0427], ["Si", 0.1246, 0.8759, 0.0468], ["Si", 0.3772, 0.6255, 0.0371], ["Si", 0.6253, 0.3688, 0.0487], ["Si", 0.8796, 0.1266, 0.0414], ["Si", 0.6256, 0.8768, 0.0441], ["Si", 0.8725, 0.62, 0.0421], ["Si", 0.9832, 0.2682, 0.993], ["Si", 0.2579, 0.9775, 0.9978], ["Si", 0.9842, 0.772, 0.0029], ["Si", 0.2664, 0.4719, 0.9957], ["Si", 0.4801, 0.2696, 0.0039], ["Si", 0.7722, 0.9798, 0.0003], ["Si", 0.4864, 0.7813, 0.9945], ["Si", 0.7642, 0.4655, 0.0014], ["O", 0.3279, 0.6939, 0.8915], ["O", 0.9483, 0.5231, 0.5018], ["O", 0.7421, 0.2786, 0.7632], ["O", 0.7145, 0.0477, 0.8434], ["Y", 0.8894, 0.2114, 0.6232], ["Hf", 0.2353, 0.484, 0.7693], ["O", 0.1928, 0.4772, 0.8375], ["O", 0.9237, 0.9147, 0.8873], ["Y", 0.228, 0.6986, 0.5654], ["O", 0.7386, 0.3452, 0.8956], ["O", 0.2129, 0.2896, 0.5063], ["Y", 0.1793, 0.4629, 0.645], ["O", 0.7623, 0.6999, 0.6663], ["Y", 0.1012, 0.3929, 0.8986], ["O", 0.4299, 0.6156, 0.5671], ["O", 0.9936, 0.7317, 0.8325], ["Y", 0.7085, 0.4376, 0.5342], ["Hf", 0.2111, 0.1583, 0.6265], ["Hf", 0.8124, 0.5253, 0.6358], ["Y", 0.6838, 0.1161, 0.7056], ["O", 0.3124, 0.8624, 0.6009], ["O", 0.8177, 0.7601, 0.7539], ["O", 0.9706, 0.3317, 0.8357], ["O", 0.2197, 0.0001, 0.9455], ["O", 0.5855, 0.6297, 0.7346], ["O", 0.2049, 0.2004, 0.8537], ["O", 0.0983, 0.3006, 0.6106], ["O", 0.0357, 0.2292, 0.9433], ["Y", 0.4633, 0.5924, 0.6393], ["Hf", 0.8955, 0.3335, 0.7299], ["O", 0.378, 0.415, 0.6225], ["O", 0.8562, 0.4075, 0.5836], ["O", 0.2552, 0.0291, 0.6788], ["O", 0.8787, 0.874, 0.9899], ["O", 0.2074, 0.0629, 0.5676], ["O", 0.3175, 0.7483, 0.4972], ["O", 0.078, 0.842, 0.6733], ["Hf", 0.5678, 0.9666, 0.8112], ["O", 0.2645, 0.8146, 0.734], ["O", 0.9079, 0.1398, 0.7059], ["O", 0.0403, 0.0156, 0.4948], ["O", 0.3286, 0.5389, 0.716], ["O", 0.7856, 0.7135, 0.9108], ["O", 0.3848, 0.3784, 0.987], ["Hf", 0.2661, 0.8276, 0.6645], ["O", 0.5399, 0.2251, 0.9576], ["Y", 0.7818, 0.2301, 0.8392], ["Hf", 0.7247, 0.8276, 0.6144], ["Hf", 0.4105, 0.7021, 0.7422], ["O", 0.7011, 0.9793, 0.7579], ["O", 0.4334, 0.1119, 0.7853], ["O", 0.5557, 0.339, 0.5633], ["O", 0.6274, 0.1273, 0.4666], ["O", 0.2402, 0.2731, 0.6812], ["Y", 0.3723, 0.4238, 0.5469], ["O", 0.9751, 0.0928, 0.8244], ["O", 0.0509, 0.7365, 0.9563], ["O", 0.063, 0.3697, 0.7566], ["Y", 0.8967, 0.729, 0.532], ["Y", 0.4095, 0.9998, 0.5665], ["O", 0.8838, 0.8586, 0.4643], ["O", 0.8463, 0.5032, 0.7458], ["O", 0.768, 0.6476, 0.5811], ["O", 0.5122, 0.8465, 0.7629], ["Hf", 0.3874, 0.2601, 0.8273], ["O", 0.0676, 0.8089, 0.551], ["O", 0.2486, 0.6545, 0.6385], ["Hf", 0.3431, 0.8661, 0.907], ["Y", 0.0371, 0.3529, 0.5424], ["Hf", 0.5545, 0.3408, 0.908], ["Y", 0.0778, 0.0467, 0.8927], ["O", 0.6844, 0.5019, 0.9581], ["O", 0.5469, 0.5311, 0.4933], ["O", 0.4965, 0.2078, 0.6954], ["O", 0.9873, 0.5628, 0.6558], ["O", 0.0427, 0.0651, 0.6342], ["O", 0.8515, 0.3637, 0.6697], ["O", 0.5739, 0.8475, 0.5788], ["Y", 0.6495, 0.4754, 0.7722], ["O", 0.6877, 0.1866, 0.6354], ["O", 0.4813, 0.9528, 0.4982], ["O", 0.446, 0.7648, 0.678], ["O", 0.3608, 0.8696, 0.9838], ["O", 0.0157, 0.8937, 0.7555], ["O", 0.3829, 0.3871, 0.4657], ["Hf", 0.9615, 0.7371, 0.8991], ["O", 0.9504, 0.1663, 0.5574], ["O", 0.4387, 0.4352, 0.8027], ["O", 0.7183, 0.0204, 0.9537], ["O", 0.7569, 0.5156, 0.828], ["Hf", 0.6707, 0.8047, 0.7233], ["O", 0.5536, 0.5246, 0.8838], ["Y", 0.9571, 0.5329, 0.811], ["O", 0.6909, 0.9286, 0.6702], ["Hf", 0.5346, 0.2902, 0.6291], ["O", 0.1267, 0.6348, 0.4651], ["O", 0.199, 0.49, 0.9487], ["O", 0.715, 0.7231, 0.4911], ["Hf", 0.0334, 0.0006, 0.5608], ["O", 0.4004, 0.1629, 0.6077], ["O", 0.5593, 0.2443, 0.8516], ["Hf", 0.3773, 0.5444, 0.8593], ["Y", 0.5221, 0.7379, 0.5184], ["O", 0.2762, 0.293, 0.7726], ["O", 0.7833, 0.3079, 0.4901], ["O", 0.0971, 0.6148, 0.7609], ["Hf", 0.7477, 0.5359, 0.8944], ["O", 0.8775, 0.3747, 0.9845], ["O", 0.4739, 0.9421, 0.8711], ["O", 0.3269, 0.6479, 0.8002], ["O", 0.1528, 0.1031, 0.7512], ["Hf", 0.329, 0.1649, 0.7245], ["Y", 0.9686, 0.6997, 0.7107], ["Hf", 0.0945, 0.2182, 0.8018], ["O", 0.3723, 0.3665, 0.8856], ["Hf", 0.0546, 0.0103, 0.7054], ["O", 0.6259, 0.4624, 0.6427], ["Y", 0.1622, 0.7987, 0.7981], ["Y", 0.6759, 0.888, 0.9031], ["O", 0.857, 0.8984, 0.5786], ["Y", 0.8574, 0.9074, 0.8088], ["O", 0.6748, 0.826, 0.8324], ["O", 0.1828, 0.4978, 0.5659], ["O", 0.9468, 0.5401, 0.8897], ["O", 0.2019, 0.9033, 0.8636], ["O", 0.5292, 0.7864, 0.9429]]}, "definitions": "The barrier for holes is the channel's valence edge less the insulator's, and that for electrons is the insulator's conduction edge less the channel's. By our own rule, the glass's valence edge passes over one filled level for every 20 anions, which in oxides usually puts it 0.2 to 0.7 eV under the highest, and with nitrogen can put it further. Its conduction edge passes over up to as many empty levels that are spread over fewer than ten atoms.", "run_times": ["r²SCAN and HSE06 on the channel's crystal in our DFT code (8 atoms): 26 s on 16 vCPUs (Intel Xeon).", "melt, quench and vibrations of the glass with PET-MAD, 6 runs (99 atoms): 831 to 927 s each on 4 vCPUs (Intel Xeon).", "r²SCAN relaxation of the glass in our DFT code, 6 runs (99 atoms): 112 to 301 s each on 16 vCPUs (AMD EPYC, Intel Xeon).", "levels of the glass in our DFT code, once with HSE06 and twice with dielectric-dependent PBE0, 6 runs (99 atoms): 342 to 863 s each on 16 vCPUs (AMD EPYC, Intel Xeon).", "melt and quench of the insulator on the channel with PET-MAD, 10 runs (214 atoms): 691 to 1,792 s each on 16 vCPUs (AMD EPYC, Intel Xeon).", "r²SCAN relaxation of the stack in our DFT code, 10 runs (214 atoms): 121 to 321 s each on 16 vCPUs (AMD EPYC, Intel Xeon)."]}